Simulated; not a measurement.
{"formula": "PrCd3P3", "space_group": "P6_3/mmc", "property": "orbital make-up of the electronic states", "method": {"name": "r²SCAN, with Löwdin's projections of the states", "program": "our DFT code", "known_error": "In our tests on 61 crystals, our DFT code and VASP agreed within 0.05 eV on a centre and 1 point on a share nine times in ten, but another choice of orbitals often changes a share by 10 to 60% of itself, and typically moves a centre by 0.1 eV, or by 0.3 for an early metal's d and 0.7 for a metal's p."}, "notes": ["Our DFT code projects the states on free atoms' orbitals, made orthogonal by Löwdin's method, and our own script averages over energy, so counts and shares are approximate.", "A shell's centre is the mean energy of the middle 80% of its filled states, over all its element's atoms, and its marks are the means around their 10% and 90% points. Its count includes its share of the bonds, so a formally empty shell has one too.", "In our tests against measurement (in arXiv:1505.05245 and arXiv:2007.11150), r²SCAN put the d states of Zn and Cd 1.6 to 3.2 eV too high.", "Energies are from the valence-band top, and states are counted down to −17 eV. A shell may have gaps between its marks, so its centre is a mean and needn't be a level. Weight in a distant band can pull a mark far out, and the centre too.", "The shares of the highest filled and the lowest empty state are means over any states that are degenerate with them. Those within 0.3 eV can differ, since a flatter band nearby can outweigh that state.", "The rest of the states lies in shells that aren't named, such as most elements' outer s, or in no orbital, as between the atoms. Most metals' empty p shells aren't projected on, so their neighbours' counts and shares take in part of that weight.", "The d shell of Pr is wide enough to take in part of the neighbours' states, so its weight in the filled states can be too high.", "The remaining notes are on the crystal's structure and ground state.", "Pr is calculated as trivalent, with its 4f electrons held in the core, so their moment and levels are left out. Its PAW file is pslibrary's, regenerated with an added f projector that was set by agreement with VASP."], "structure": {"cell": {"a": 4.294, "c": 21.169}, "sites": [["Pr", "2a", 0, 0, 0], ["Cd", "2c", "1/3", "2/3", 0.25], ["Cd", "4f", "1/3", "2/3", 0.6274], ["P", "2d", "1/3", "2/3", 0.75], ["P", "4f", "1/3", "2/3", 0.0792]], "relaxed_in": "r²SCAN", "starting_structure": "a measured one from the Crystallography Open Database"}, "values": {"filled_shells": {"Pr 5d": {"electrons_per_atom": 2.1, "centre_eV": null, "lower_mark_eV": null, "upper_mark_eV": -1.7}, "Cd 4d": {"electrons_per_atom": 10.0, "centre_eV": -8.99, "lower_mark_eV": -9.5, "upper_mark_eV": -8.3}, "P 3p": {"electrons_per_atom": 4.5, "centre_eV": -2.68, "lower_mark_eV": -5.4, "upper_mark_eV": -1.1}}, "shares_within_0.3_eV_of_the_valence_band_top_percent": {"P 3p": 85, "Cd 4d": 7, "Pr 5d": 2, "the rest": 6}, "shares_within_0.3_eV_of_the_conduction_band_bottom_percent": {"Pr 5d": 65, "P 3p": 18, "Cd 4d": 1, "the rest": 16}, "shares_of_the_highest_filled_state_percent": {"P 3p": 88, "Cd 4d": 7, "the rest": 5}, "shares_of_the_lowest_empty_state_percent": {"Pr 5d": 68, "P 3p": 15, "Cd 4d": 1, "the rest": 16}}, "ground_state": {"method": "r²SCAN", "program": "our DFT code", "energy_above_hull_meV_per_atom": 0, "magnetic_order_without_4f_moments": "none"}, "notes_on_the_results": {"notes": ["Part of Pr 5d lies far down, among the s bands, which pull its lower mark down to −9.6 eV, and can pull its centre too, which comes out at −3.55 eV, so neither is given as a value.", "The remaining notes are on the crystal's structure and ground state.", "At its size, the gap in r²SCAN is typically 20 to 40% too narrow, by our tests, and can be under half the real one."]}, "run_times": {"this_property": ["Our DFT code, r²SCAN single point with density of states (14 atoms, 192 k-points, 675-point k-mesh for the density of states): 17 s on 16 vCPUs (AMD EPYC)."]}}